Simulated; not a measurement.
{"formula": "V3Sn", "space_group": "Pm-3n", "property": "relaxed structure and ground state", "method": {"name": "PBEsol", "program": "VASP 6.6.1", "in_general": "The crystal is relaxed with density functional theory in VASP, a plane-wave PAW code, using PBEsol, a GGA functional, with spin. DFT starts from a learned potential's guess (PET-MAD or PET-OMat) where that lies near the starting structure, and from the starting structure too where the guess goes far. A few collinear magnetic orders are tried wherever a moment survives, and the relaxation keeps the starting symmetry unless such an order lowers it. All this is at 0 K, for perfectly ordered crystals, without zero-point energy, spin–orbit coupling, a Hubbard U or long-range dispersion forces. VASP gives the energies, forces and stresses, and our own optimiser moves the atoms and the cell, with the stress corrected for the finite cutoff."}, "values": {"volume_Å3_per_atom": 14.7, "density_g_per_cm3": 7.67, "formation_energy_eV_per_atom": -0.104, "band_gap_eV": 0.0, "magnetic_order": "none"}, "structure": {"cell": {"a": 4.9}, "sites": [["V", "6c", 0.25, 0, 0.5], ["Sn", "2a", 0, 0, 0]], "relaxed_in": "PBEsol", "starting_structure": "a measured one from the Crystallography Open Database", "before_relaxation": {"space_group": "Pm-3n", "cell": {"a": 4.97}, "sites": [["V", "6c", 0.25, 0, 0.5], ["Sn", "2a", 0, 0, 0]]}}, "measured": ["Measured at an unlisted temperature: a = 4.970 Å (Kanematsu, Transactions of the Japan Institute of Metals, 1986; COD 1540204). The relaxed volume is 4.2% smaller."], "notes_on_the_results": {"notes": ["Relaxed V₃Sn: space group Pm-3n, 8 atoms in the primitive cell, 14.70 Å³ per atom, 7.67 g/cm³", "Neighbours: V has 10 V (2 at 2.45 and 8 at 3.00 Å) and 4 Sn at 2.74 Å. Sn has 12 V at 2.74 Å [icosahedron].", "Formation energy: −0.104 eV per atom, from bcc V (space group Im-3m) and white Sn (space group I4_1/amd; PBEsol puts this form 30 meV per atom lower than grey Sn).", "Magnetism: no moments. No lower state came from starting with parallel or opposed spins. The first, coarse run had moments, which died in the relaxation.", "Band gap (PBEsol): none, so it is a metal. The density of states at the Fermi level, averaged over about 0.1 eV, is 1.74 per eV per atom."]}, "run_times": {"this_calculation": ["VASP, PBEsol single point, 6 runs (8 atoms): from 34 s to 86 s (both of those: 256 k-points, spin-polarised, light settings) on 16 vCPUs, summing to 6.1 min.", "VASP, PBEsol single point, 3 runs (16 atoms, 128 k-points, spin-polarised, light settings): 4.2 to 6.0 min each on 32 vCPUs (AMD EPYC), summing to 15 min.", "The learned potential PET-OMat, finite-difference Hessian to precondition DFT's relaxation, 2 runs (8 atoms): 11 s each on 4 vCPUs (AMD EPYC).", "VASP, PBEsol relaxation, 2 runs (8 atoms, 256 k-points, spin-polarised, 3 steps): 2.4 min each on 16 vCPUs (AMD EPYC).", "VASP, PBEsol single point with band energies (8 atoms, 500 k-points, bands at 72 k-points): 1.8 min on 16 vCPUs (AMD EPYC).", "Together these used 11 vCPU-hours."]}}